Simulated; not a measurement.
{"formula": "ErPSe4", "space_group": "P-1", "property": "effective masses", "method": {"name": "r²SCAN+rVV10 without spin–orbit coupling or phonons, as the bare bands' conductivity masses, averaged over each edge's carriers at 300 K", "program": "Our DFT code and BoltzTraP2 26.3.1", "known_error": "We have no test with 4f electrons in the core, and in our tests against HSE06 with spin–orbit coupling, r²SCAN's mean masses were 8% off for the electrons of 12 semiconductors and 13% off for the holes of nine, which were mostly too light."}, "notes": ["A carrier's mass is the harmonic mean over directions.", "The distance to the next band is the least at one k-point, among the states within 0.1 eV of the edge.", "Real 4f levels, which are left out, can lie within the gap, and then take the place of a band edge.", "Coordinates of k are in the reciprocal axes of the conventional cell.", "The remaining notes are on the crystal's structure and ground state.", "Er is calculated as trivalent, with its 4f electrons held in the core, so their moment and levels are left out. Its PAW file is pslibrary's, regenerated with an added f projector that was set by agreement with VASP.", "The gap in r²SCAN+rVV10 is typically 20 to 30% too narrow, by our tests."], "structure": {"cell": {"a": 6.627, "b": 6.841, "c": 7.102, "alpha": 85.43, "beta": 87.99, "gamma": 82.76}, "sites": [["Er", "2i", 0.2065, 0.2037, 0.0642], ["P", "2i", 0.3063, 0.7639, 0.7992], ["Se", "2i", 0.0826, 0.0305, 0.7366], ["Se", "2i", 0.112, 0.5276, 0.7633], ["Se", "2i", 0.3903, 0.7716, 0.0995], ["Se", "2i", 0.425, 0.258, 0.3836]], "relaxed_in": "r²SCAN+rVV10", "starting_structure": "a calculated one from the Open Quantum Materials Database"}, "values": {"electron_mass_mₑ": 0.73, "electron_masses_by_direction_mₑ": {"at 10° from [110]": 0.5, "at 18° from [1−10]": 0.6, "at 17° from the normal to the ab plane": 2.2}, "electron_mass_within_layers_mₑ": 0.56, "electron_density_of_states_mass_mₑ": 1.2, "effective_density_of_conduction_states_at_300_K_per_cm3": 3.5e+19, "conduction_bottom_at": "near k = (0.07, 0.01, 0.29)", "distance_to_the_next_conduction_band_eV": 0.61, "hole_mass_mₑ": 1.5, "hole_masses_by_direction_mₑ": {"at 4° from the normal to the ac plane": 0.82, "at 2° from c": 1.8, "at 4° from the normal to the bc plane": 4.0}, "hole_mass_within_layers_mₑ": 1.4, "hole_density_of_states_mass_mₑ": 2.7, "effective_density_of_valence_states_at_300_K_per_cm3": 1.1e+20, "valence_top_at": "near k = (−0.35, 0.04, 0.14)", "distance_to_the_next_valence_band_eV": 0.07}, "ground_state": {"method": "r²SCAN+rVV10", "program": "our DFT code", "energy_above_hull_meV_per_atom": 0, "magnetic_order_without_4f_moments": "none"}, "run_times": {"this_property": ["Our DFT code, r²SCAN+rVV10 single point with band energies, 5 runs (12 atoms, 36 k-points): from 16 s (bands at 85 k-points) to 70 s (bands at 320 k-points) on 16 vCPUs (Intel Xeon), summing to 3.1 min.", "Our DFT code, r²SCAN+rVV10 single point with band energies (12 atoms, 36 k-points, bands at 2 k-points): 24 s on 4 vCPUs (Intel Xeon).", "BoltzTraP2, band interpolation and Boltzmann transport (12 atoms, 5 bands, 591 irreducible k-points): 7 s on 4 vCPUs (Intel Xeon).", "Together these used 51 vCPU-minutes."]}}